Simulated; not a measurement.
{"formula": "CaLa2GeN", "space_group": "P4/mmm", "property": "electric field gradients and quadrupole couplings", "method": {"name": "r²SCAN", "program": "dft", "known_error": "In our tests on 74 crystals, 83 quadrupole couplings of various elements lay typically 10% from the measured ones, and within 25% four times in five, though small ones can be far off."}, "notes": ["The gradients are for atoms at rest. Vzz is the tensor's principal value of largest size. A coupling is the size of eQVzz/h, for the isotope's tabulated quadrupole moment Q (Stone, IAEA, INDC(NDS)-0833, 2021)."], "caution": "Some of these results are doubtful; see the notes after them.", "structure": {"cell": {"a": 5.026, "c": 4.811}, "sites": [["Ca", "1a", 0, 0, 0], ["La", "2e", 0, 0.5, 0.5], ["Ge", "1c", 0.5, 0.5, 0], ["N", "1b", 0, 0, 0.5]], "relaxed_in": "r²SCAN", "starting_structure": "a calculated one from the Alexandria database"}, "values": {"sites": {"Ca": {"Vzz_1e21_V_per_m2": -8.14, "asymmetry": 0.0, "isotope": "43Ca", "quadrupole_coupling_size_MHz": 8.03, "highest_NQR_line_MHz": 1.72}, "La": {"Vzz_1e21_V_per_m2": -29.2, "asymmetry": 0.02, "isotope": "139La", "quadrupole_coupling_size_MHz": 145, "highest_NQR_line_MHz": 31.2}, "Ge": {"Vzz_1e21_V_per_m2": -2.89, "asymmetry": 0.0, "isotope": "73Ge", "quadrupole_coupling_size_MHz": 13.7, "highest_NQR_line_MHz": 2.28}, "N": {"Vzz_1e21_V_per_m2": 2.15, "asymmetry": 0.0, "Vzz_axis": "along c (towards a neighbouring Ca)", "isotope": "14N", "quadrupole_coupling_size_MHz": 1.06, "highest_NQR_line_MHz": 0.798}}}, "ground_state": {"method": "r²SCAN", "program": "dft", "energy_above_hull_meV_per_atom": 33, "magnetic_order": "none"}, "notes_on_the_results": {"notes": ["By Löwdin's projections, N's p orbital along the axis of Vzz holds 1.37 electrons, and the two across it 1.40 each on average. These counts move charge from anions to cations, so they compare only between sites with like neighbours, and to about 0.03 electron. In our tests an imbalance of under 0.2 electron followed the gradient poorly.", "At Ca, La and Ge, a coarser mesh of k-points may change the gradient by up to a quarter, or by 0.04 × 10²¹ V/m² where it is small."]}, "run_times": {"this_property": ["r²SCAN single point with electric field gradients, 2 runs (5 atoms): 16 s (1,458 k-points) and 25 s (3,168 k-points) on 4 vCPUs (AMD EPYC).", "r²SCAN single point (5 atoms, 686 k-points): 15 s on 4 vCPUs (AMD EPYC).", "Together these used 3.7 vCPU-minutes."]}}